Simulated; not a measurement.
{"material": "amorphous In₀.₈La₀.₂O₁.₅ on monolayer MoTe₂", "family": "amorphous insulators on monolayer channels", "design": {"channel": "MoTe2", "host": "In", "guest": "La", "share": 0.2, "nitrogen": 0}, "what": "one periodic stack of amorphous In₀.₈La₀.₂O₁.₅ and monolayer MoTe₂, with two interfaces", "formula": "In48La12Mo12H8O94Te24", "method": "A stack is periodic, with one perfect trigonal prismatic sheet of 12 formula units between the two faces of a film of the insulator. The film was melted and quenched alone by the learned potential PET-MAD, with every mass set to 25 u, and four hydrogens on each face, which extra anions balance (two H₂O in an oxide). Restraints kept it within 21 Å, the anions apart, and each hydrogen on an anion near its face. That potential, with D3's dispersion, laid the sheet on the film and set the stack's height. Then r²SCAN+rVV10 relaxed its atoms for up to about eight steps at Γ, and r²SCAN at one other k-point lined up the sheet and the film's middle by the potentials at their atoms. The insulator's edges are medians over 6 cells of the glass alone, which PET-MAD quenched and r²SCAN relaxed. They are from PBE0 with 1/ε∞ of exact exchange, in one snapshot of PET-MAD's zero-point and 300 K vibrations. The sheet is cut from the 2H crystal, as r²SCAN+rVV10 relaxes that. Its edges are the free sheet's in HSE06, each moved as spin–orbit coupling moves r²SCAN's. The code is our DFT code, but for the crystal, the spin–orbit shifts and the glass's ε∞, which are VASP's.", "check_against_measurements": {"summary": "This method failed its check, against 20 barriers for holes by photoemission on MoS₂ and WS₂ of one or more layers. A change of insulator was 1.31 eV off (root mean square), where 0.5 was allowed and predicting no change gives 1.28. The values were 1.0 eV off, and the worst, one each of TiO₂ and ZnO, 2.5 eV. Three changes of channel on silica were 0.95 eV off, against 0.57. Six conduction edges by internal photoemission were from 0.4 eV too low to 1.4 eV too high. These figures are from before hydrogen was tethered to the anions in the melt. The channel's gap, which the barrier for electrons subtracts, is unchecked, as are the density, the permittivity and the bonds.", "properties": {}}, "caveats": ["The barriers rest on the dipoles of the film's faces, which the potential and the assumed amount of hydrogen set, and the standard errors leave that out. The potential feels no long-range field, and nothing keeps a film unpolarised. So a stack's barriers are for the film's middle, between faces whose own can differ by 2 eV. An insulator that is grown on a sheet may meet it quite differently, and its screening of the sheet's gap isn't included.", "A stack has a gap if r²SCAN gives it over 0.3 eV at its one k-point. The others are averaged in, and the mean is unsound if they are the majority.", "By our own rule, a cell is partly crystallised if its cations' strongest Bragg peak is over half a perfect crystal's. Glassy ones have 0.15 to 0.4 of it, and some lie between.", "The hybrid's gaps of these glasses can miss those of real films by about 2 eV either way. Silica's is 9.9 eV against a measured 8.9 (Afanas'ev and Stesmans, 2000).", "The quick quench leaves defects in some films, such as molecules of water, or silicon with under four anions."], "this_stack": {"electron_barrier_ev": 0.437, "hole_barrier_ev": 1.366, "r2scan_gap_at_one_k_point_ev": 1.395}, "mean_of_all_stacks": {"electron_barrier_ev": 0.03, "hole_barrier_ev": 1.776, "percent_with_a_gap": 100.0}, "partly_crystallised": false, "strongest_bragg_peak_of_the_cations": 0.215, "closest_pair_across_without_hydrogen": {"atoms": "Te–O", "angstrom": 3.03}, "hydrogens_on_no_anion": 0, "oxygens_with_two_or_more_hydrogens": 0, "quench_ps": 15.3, "structure_from_learned_potential": {"lattice_angstrom": [[12.271, 0.0, 0.0], [-6.135, 10.627, 0.0], [0.0, 0.0, 25.511]], "sites_fractional": [["Mo", 0.1915, 0.709, 0.0763], ["Te", 0.8569, 0.3761, 0.0042], ["Te", 0.8586, 0.3747, 0.1448], ["Mo", 0.3574, 0.0418, 0.0742], ["Te", 0.0232, 0.7061, 0.0065], ["Te", 0.0239, 0.7092, 0.1465], ["Mo", 0.1922, 0.2081, 0.0728], ["Te", 0.8579, 0.8746, 0.0031], ["Te", 0.8567, 0.8771, 0.1427], ["Mo", 0.3582, 0.5418, 0.0738], ["Te", 0.0259, 0.2116, 0.0024], ["Te", 0.0249, 0.2115, 0.1413], ["Mo", 0.528, 0.875, 0.0742], ["Te", 0.1929, 0.5459, 0.0041], ["Te", 0.1911, 0.5411, 0.1453], ["Mo", 0.5237, 0.376, 0.0738], ["Te", 0.1904, 0.0384, 0.003], ["Te", 0.1914, 0.0419, 0.1446], ["Mo", 0.6908, 0.7082, 0.0736], ["Te", 0.3583, 0.3758, 0.0023], ["Te", 0.3564, 0.3741, 0.1442], ["Mo", 0.8579, 0.0434, 0.0721], ["Te", 0.5251, 0.7077, 0.0029], ["Te", 0.5243, 0.7062, 0.144], ["Mo", 0.6913, 0.2084, 0.0741], ["Te", 0.3605, 0.8747, 0.0063], ["Te", 0.3609, 0.877, 0.1452], ["Mo", 0.8575, 0.5411, 0.0758], ["Te", 0.5249, 0.2086, 0.0036], ["Te", 0.5231, 0.2093, 0.1434], ["Mo", 0.0248, 0.8756, 0.0747], ["Te", 0.693, 0.5419, 0.004], ["Te", 0.69, 0.5416, 0.1452], ["Mo", 0.0253, 0.3789, 0.0731], ["Te", 0.6911, 0.0426, 0.0023], ["Te", 0.6939, 0.0431, 0.1441], ["La", 0.8932, 0.4331, 0.5984], ["O", 0.9946, 0.135, 0.8633], ["La", 0.042, 0.2483, 0.3818], ["O", 0.9756, 0.6662, 0.4828], ["In", 0.4374, 0.4096, 0.7263], ["O", 0.0151, 0.5726, 0.3804], ["In", 0.6994, 0.0786, 0.6252], ["O", 0.1981, 0.4008, 0.4597], ["O", 0.7375, 0.0433, 0.8492], ["O", 0.5615, 0.5742, 0.7679], ["O", 0.2384, 0.7951, 0.4249], ["In", 0.6076, 0.3748, 0.5031], ["O", 0.4125, 0.879, 0.745], ["O", 0.3329, 0.0393, 0.3824], ["In", 0.3544, 0.0953, 0.7832], ["O", 0.5556, 0.6, 0.3218], ["In", 0.2246, 0.4895, 0.8315], ["O", 0.2676, 0.41, 0.3587], ["O", 0.2404, 0.9451, 0.633], ["In", 0.9119, 0.4727, 0.4537], ["O", 0.0182, 0.2444, 0.6847], ["In", 0.7026, 0.0183, 0.3877], ["La", 0.2408, 0.5985, 0.4239], ["In", 0.2048, 0.4039, 0.658], ["O", 0.7312, 0.5047, 0.446], ["O", 0.8706, 0.2313, 0.5866], ["La", 0.8151, 0.337, 0.3211], ["O", 0.2088, 0.9063, 0.8093], ["O", 0.6646, 0.7047, 0.6739], ["O", 0.1747, 0.3059, 0.5811], ["O", 0.9916, 0.0081, 0.342], ["O", 0.7364, 0.77, 0.4749], ["O", 0.9364, 0.0701, 0.5302], ["In", 0.5836, 0.0436, 0.2887], ["O", 0.8691, 0.6608, 0.7842], ["O", 0.1795, 0.0495, 0.7388], ["O", 0.2692, 0.3622, 0.7988], ["O", 0.4859, 0.4632, 0.4865], ["In", 0.058, 0.5815, 0.8976], ["In", 0.8711, 0.2848, 0.7196], ["O", 0.2933, 0.1429, 0.8584], ["La", 0.4512, 0.701, 0.7064], ["O", 0.3621, 0.675, 0.8134], ["In", 0.2553, 0.7645, 0.7915], ["La", 0.8173, 0.9373, 0.2794], ["La", 0.1805, 0.7488, 0.5372], ["In", 0.8643, 0.9483, 0.8534], ["O", 0.1152, 0.8358, 0.3276], ["O", 0.322, 0.7565, 0.6332], ["In", 0.8335, 0.6757, 0.8655], ["In", 0.4816, 0.8148, 0.576], ["O", 0.1051, 0.5904, 0.8182], ["O", 0.4108, 0.5179, 0.877], ["O", 0.6998, 0.2068, 0.2405], ["O", 0.1194, 0.4904, 0.6079], ["O", 0.0371, 0.6789, 0.6083], ["O", 0.9895, 0.3125, 0.7857], ["O", 0.5247, 0.1017, 0.8146], ["La", 0.1205, 0.0738, 0.5154], ["O", 0.7403, 0.2725, 0.657], ["O", 0.977, 0.5614, 0.2621], ["In", 0.5986, 0.997, 0.7809], ["In", 0.4358, 0.1788, 0.3227], ["O", 0.1139, 0.7285, 0.7319], ["La", 0.4361, 0.0048, 0.4523], ["O", 0.4127, 0.2296, 0.6109], ["O", 0.7851, 0.363, 0.5155], ["O", 0.4743, 0.189, 0.4998], ["O", 0.4537, 0.6665, 0.4186], ["O", 0.564, 0.8892, 0.6546], ["O", 0.0902, 0.0472, 0.6164], ["In", 0.3454, 0.3708, 0.431], ["In", 0.9084, 0.6664, 0.2979], ["O", 0.4722, 0.3017, 0.7849], ["In", 0.1701, 0.9586, 0.8823], ["O", 0.6057, 0.1932, 0.342], ["O", 0.527, 0.0807, 0.6169], ["O", 0.3985, 0.003, 0.2782], ["O", 0.7844, 0.3777, 0.7687], ["O", 0.8248, 0.9962, 0.6291], ["O", 0.8783, 0.5485, 0.8926], ["O", 0.6616, 0.9715, 0.5487], ["La", 0.0901, 0.1856, 0.7657], ["O", 0.2613, 0.2815, 0.6979], ["In", 0.0454, 0.7528, 0.4088], ["In", 0.045, 0.8597, 0.7545], ["O", 0.9217, 0.8173, 0.2553], ["O", 0.8982, 0.3118, 0.4148], ["In", 0.1681, 0.048, 0.3827], ["In", 0.6657, 0.5369, 0.3738], ["O", 0.5954, 0.404, 0.8736], ["In", 0.0287, 0.8464, 0.6227], ["O", 0.69, 0.521, 0.5628], ["In", 0.5652, 0.256, 0.6599], ["In", 0.3969, 0.3482, 0.8525], ["O", 0.2902, 0.6843, 0.3271], ["In", 0.6401, 0.2956, 0.8206], ["O", 0.3967, 0.9018, 0.5351], ["O", 0.0224, 0.0769, 0.2358], ["O", 0.5811, 0.8592, 0.2656], ["O", 0.7424, 0.0877, 0.7253], ["O", 0.6146, 0.8325, 0.7765], ["O", 0.9173, 0.7935, 0.6912], ["O", 0.2363, 0.5515, 0.7117], ["O", 0.6098, 0.4481, 0.6808], ["In", 0.143, 0.6306, 0.6661], ["In", 0.7801, 0.8922, 0.5553], ["O", 0.3555, 0.6467, 0.522], ["In", 0.4039, 0.4177, 0.3118], ["In", 0.0962, 0.9724, 0.2761], ["O", 0.6414, 0.0756, 0.4482], ["In", 0.3063, 0.8687, 0.3396], ["O", 0.0247, 0.3626, 0.3128], ["O", 0.086, 0.5317, 0.4981], ["O", 0.5026, 0.9104, 0.36], ["O", 0.0827, 0.4239, 0.8928], ["In", 0.9564, 0.5479, 0.7662], ["O", 0.7201, 0.7567, 0.8671], ["In", 0.9203, 0.2535, 0.8599], ["O", 0.2464, 0.1403, 0.3073], ["In", 0.7342, 0.6188, 0.7236], ["O", 0.4231, 0.1147, 0.7066], ["O", 0.9617, 0.4796, 0.692], ["In", 0.1087, 0.5534, 0.3065], ["O", 0.1903, 0.7843, 0.8986], ["O", 0.4156, 0.5138, 0.6563], ["O", 0.7088, 0.8564, 0.3594], ["La", 0.817, 0.1701, 0.4972], ["In", 0.8147, 0.6641, 0.508], ["O", 0.9776, 0.8638, 0.881], ["O", 0.7414, 0.4884, 0.3113], ["In", 0.5378, 0.6748, 0.831], ["O", 0.7733, 0.2907, 0.8801], ["In", 0.3847, 0.0693, 0.5659], ["In", 0.9943, 0.1599, 0.6084], ["O", 0.9327, 0.9507, 0.7778], ["O", 0.2187, 0.9604, 0.5218], ["In", 0.2571, 0.1217, 0.6624], ["O", 0.5922, 0.7146, 0.5666], ["O", 0.4887, 0.3377, 0.2657], ["O", 0.7749, 0.0978, 0.3142], ["In", 0.1938, 0.4601, 0.5374], ["O", 0.1935, 0.1873, 0.4335], ["In", 0.5284, 0.6518, 0.4889], ["O", 0.904, 0.8186, 0.5601], ["O", 0.4767, 0.3598, 0.3761], ["O", 0.8729, 0.0599, 0.4255], ["O", 0.8545, 0.713, 0.373], ["In", 0.5101, 0.7397, 0.3431], ["La", 0.7828, 0.9089, 0.7088], ["In", 0.8609, 0.8808, 0.409], ["In", 0.5822, 0.5634, 0.6149], ["O", 0.0396, 0.9155, 0.4379], ["In", 0.396, 0.9388, 0.6694], ["H", 0.6471, 0.2366, 0.2257], ["H", 0.0727, 0.1621, 0.2481], ["H", 0.5288, 0.8164, 0.2357], ["H", 0.5785, 0.3964, 0.2727], ["H", 0.8115, 0.3802, 0.8894], ["H", 0.6908, 0.0355, 0.8809], ["H", 0.2573, 0.8046, 0.9236], ["H", 0.62, 0.4033, 0.9094]]}, "structure_after_r2scan": {"lattice_angstrom": [[12.271, 0.0, 0.0], [-6.135, 10.627, 0.0], [0.0, 0.0, 25.511]], "sites_fractional": [["Mo", 0.1869, 0.7318, 0.0738], ["Te", 0.8513, 0.3969, 0.0031], ["Te", 0.8522, 0.3946, 0.144], ["Mo", 0.3539, 0.0633, 0.072], ["Te", 0.0179, 0.7283, 0.0043], ["Te", 0.0195, 0.73, 0.145], ["Mo", 0.1863, 0.2291, 0.0705], ["Te", 0.8541, 0.8973, 0.0006], ["Te", 0.8488, 0.8955, 0.1405], ["Mo", 0.352, 0.5604, 0.0694], ["Te", 0.0199, 0.2329, 0.0002], ["Te", 0.0205, 0.232, 0.1407], ["Mo", 0.5232, 0.8956, 0.0714], ["Te", 0.1839, 0.5666, 0.0025], ["Te", 0.1877, 0.5627, 0.1426], ["Mo", 0.5186, 0.3976, 0.0705], ["Te", 0.185, 0.0579, 0.0014], ["Te", 0.187, 0.0626, 0.1423], ["Mo", 0.6853, 0.7279, 0.0699], ["Te", 0.3522, 0.3944, 0.9983], ["Te", 0.3516, 0.3957, 0.1411], ["Mo", 0.854, 0.0646, 0.0705], ["Te", 0.52, 0.7285, 0.9989], ["Te", 0.5179, 0.7249, 0.1398], ["Mo", 0.6863, 0.228, 0.0722], ["Te", 0.3562, 0.8974, 0.004], ["Te", 0.3575, 0.8984, 0.1434], ["Mo", 0.8522, 0.5624, 0.0739], ["Te", 0.5203, 0.2293, 0.0012], ["Te", 0.5194, 0.2317, 0.1412], ["Mo", 0.0185, 0.8953, 0.0728], ["Te", 0.6892, 0.5631, 0.0006], ["Te", 0.6838, 0.5628, 0.1428], ["Mo", 0.019, 0.3981, 0.0718], ["Te", 0.6872, 0.0637, 0.0003], ["Te", 0.6885, 0.0618, 0.1423], ["La", 0.9006, 0.4282, 0.5963], ["O", 0.0066, 0.1298, 0.8614], ["La", 0.0357, 0.2421, 0.3804], ["O", 0.9704, 0.6572, 0.4832], ["In", 0.4391, 0.4032, 0.7297], ["O", 0.0116, 0.5655, 0.3814], ["In", 0.7047, 0.0755, 0.6272], ["O", 0.1904, 0.3932, 0.4593], ["O", 0.7486, 0.0406, 0.8512], ["O", 0.5626, 0.5727, 0.7677], ["O", 0.2323, 0.7867, 0.4279], ["In", 0.6017, 0.3673, 0.5042], ["O", 0.4196, 0.8779, 0.7483], ["O", 0.3275, 0.0326, 0.3832], ["In", 0.3647, 0.0944, 0.7851], ["O", 0.5504, 0.595, 0.3232], ["In", 0.198, 0.4781, 0.8046], ["O", 0.2624, 0.406, 0.3588], ["O", 0.2476, 0.9395, 0.6344], ["In", 0.9048, 0.4638, 0.4543], ["O", 0.0243, 0.2376, 0.6856], ["In", 0.6988, 0.0178, 0.387], ["La", 0.2371, 0.5911, 0.4239], ["In", 0.2099, 0.3962, 0.6583], ["O", 0.7254, 0.496, 0.4465], ["O", 0.8784, 0.2274, 0.5865], ["La", 0.8069, 0.3316, 0.3217], ["O", 0.2157, 0.9062, 0.8098], ["O", 0.6654, 0.7027, 0.6746], ["O", 0.1776, 0.2985, 0.5805], ["O", 0.9869, 0.0054, 0.3419], ["O", 0.7319, 0.764, 0.4761], ["O", 0.9367, 0.0603, 0.5307], ["In", 0.5758, 0.0379, 0.2882], ["O", 0.8686, 0.6567, 0.7851], ["O", 0.1869, 0.046, 0.7392], ["O", 0.2866, 0.3666, 0.7982], ["O", 0.4797, 0.4556, 0.4865], ["In", 0.0706, 0.576, 0.8953], ["In", 0.8815, 0.2832, 0.7195], ["O", 0.3031, 0.1422, 0.86], ["La", 0.4566, 0.6969, 0.7102], ["O", 0.3609, 0.6628, 0.8129], ["In", 0.2614, 0.765, 0.7935], ["La", 0.8111, 0.9336, 0.2792], ["La", 0.1797, 0.7402, 0.5348], ["In", 0.8717, 0.9426, 0.8538], ["O", 0.1098, 0.8349, 0.3295], ["O", 0.3306, 0.7488, 0.639], ["In", 0.8352, 0.6667, 0.8676], ["In", 0.4831, 0.8112, 0.5786], ["O", 0.1022, 0.591, 0.8145], ["O", 0.457, 0.5204, 0.8875], ["O", 0.6813, 0.2053, 0.2409], ["O", 0.1282, 0.4863, 0.6106], ["O", 0.0429, 0.6741, 0.6077], ["O", 0.0082, 0.3152, 0.7852], ["O", 0.5341, 0.099, 0.8167], ["La", 0.1226, 0.0684, 0.5145], ["O", 0.7467, 0.268, 0.6572], ["O", 0.979, 0.5681, 0.2611], ["In", 0.6077, 0.9938, 0.7837], ["In", 0.4312, 0.1746, 0.3244], ["O", 0.1212, 0.7299, 0.731], ["La", 0.4315, 0.9981, 0.4524], ["O", 0.4185, 0.2251, 0.6113], ["O", 0.7795, 0.3537, 0.5168], ["O", 0.4714, 0.1807, 0.5006], ["O", 0.4494, 0.659, 0.4191], ["O", 0.57, 0.8882, 0.6588], ["O", 0.0942, 0.0396, 0.6167], ["In", 0.3395, 0.3648, 0.4306], ["In", 0.9051, 0.6664, 0.2979], ["O", 0.4827, 0.2995, 0.787], ["In", 0.1758, 0.9571, 0.8826], ["O", 0.5999, 0.1845, 0.3449], ["O", 0.5313, 0.0756, 0.6182], ["O", 0.3915, 0.9992, 0.2789], ["O", 0.7964, 0.3711, 0.7694], ["O", 0.8286, 0.9918, 0.6303], ["O", 0.8929, 0.5502, 0.8962], ["O", 0.6637, 0.9666, 0.5524], ["La", 0.1022, 0.1785, 0.7671], ["O", 0.2671, 0.2747, 0.6976], ["In", 0.039, 0.7454, 0.4094], ["In", 0.05, 0.8567, 0.7545], ["O", 0.9186, 0.8177, 0.2548], ["O", 0.8868, 0.3013, 0.4147], ["In", 0.161, 0.0385, 0.3821], ["In", 0.6615, 0.5321, 0.3743], ["O", 0.6209, 0.4098, 0.8724], ["In", 0.0311, 0.8395, 0.6228], ["O", 0.6832, 0.5139, 0.5628], ["In", 0.5713, 0.2531, 0.6602], ["In", 0.4105, 0.3508, 0.8545], ["O", 0.2849, 0.6799, 0.3279], ["In", 0.6522, 0.2921, 0.8215], ["O", 0.3973, 0.8952, 0.5365], ["O", 0.0137, 0.0777, 0.2346], ["O", 0.5739, 0.8554, 0.2659], ["O", 0.7536, 0.0873, 0.7289], ["O", 0.6189, 0.8273, 0.7788], ["O", 0.9198, 0.7865, 0.6917], ["O", 0.2312, 0.535, 0.7192], ["O", 0.6117, 0.4439, 0.682], ["In", 0.1478, 0.627, 0.667], ["In", 0.7794, 0.8837, 0.5568], ["O", 0.3484, 0.6391, 0.5216], ["In", 0.3995, 0.4131, 0.3122], ["In", 0.0909, 0.975, 0.2752], ["O", 0.6338, 0.0559, 0.4523], ["In", 0.3, 0.8633, 0.3394], ["O", 0.0174, 0.3586, 0.3124], ["O", 0.0731, 0.516, 0.5026], ["O", 0.4965, 0.9061, 0.3606], ["O", 0.0962, 0.423, 0.886], ["In", 0.9553, 0.5504, 0.7627], ["O", 0.7285, 0.7541, 0.8666], ["In", 0.9359, 0.2513, 0.8608], ["O", 0.2423, 0.137, 0.3075], ["In", 0.7333, 0.616, 0.7247], ["O", 0.4312, 0.1127, 0.7081], ["O", 0.9672, 0.4769, 0.6909], ["In", 0.1023, 0.5499, 0.307], ["O", 0.198, 0.7798, 0.8973], ["O", 0.4155, 0.5103, 0.6586], ["O", 0.7041, 0.8536, 0.3599], ["La", 0.8141, 0.1601, 0.4979], ["In", 0.8098, 0.6562, 0.5083], ["O", 0.9841, 0.858, 0.8812], ["O", 0.7392, 0.486, 0.3116], ["In", 0.5394, 0.6665, 0.8339], ["O", 0.7884, 0.2876, 0.8801], ["In", 0.3863, 0.0605, 0.5676], ["In", 0.9989, 0.1525, 0.6089], ["O", 0.9405, 0.9477, 0.7774], ["O", 0.2173, 0.9528, 0.5231], ["In", 0.2627, 0.1154, 0.6626], ["O", 0.5868, 0.7076, 0.5678], ["O", 0.4832, 0.3322, 0.2657], ["O", 0.7691, 0.0952, 0.313], ["In", 0.1908, 0.4513, 0.5377], ["O", 0.1898, 0.1807, 0.4325], ["In", 0.5233, 0.6448, 0.49], ["O", 0.8974, 0.8045, 0.563], ["O", 0.4718, 0.3542, 0.3761], ["O", 0.8696, 0.0566, 0.4252], ["O", 0.8492, 0.708, 0.3739], ["In", 0.5057, 0.7362, 0.3439], ["La", 0.7871, 0.9059, 0.7099], ["In", 0.8553, 0.8761, 0.4096], ["In", 0.5806, 0.5582, 0.6166], ["O", 0.0336, 0.9086, 0.4384], ["In", 0.4033, 0.9358, 0.6723], ["H", 0.6243, 0.2349, 0.2313], ["H", 0.0613, 0.1646, 0.2457], ["H", 0.5227, 0.8101, 0.236], ["H", 0.5732, 0.3918, 0.2718], ["H", 0.826, 0.3767, 0.8899], ["H", 0.7045, 0.0362, 0.8834], ["H", 0.2727, 0.8011, 0.9176], ["H", 0.6479, 0.4091, 0.9079]]}, "definitions": "The barrier for holes is the channel's valence edge less the insulator's, and that for electrons is the insulator's conduction edge less the channel's. By our own rule, the glass's valence edge passes over one filled level for every 20 anions, which in oxides usually puts it 0.2 to 0.7 eV under the highest, and with nitrogen can put it further. Its conduction edge passes over up to as many empty levels that are spread over fewer than ten atoms.", "run_times": ["r²SCAN and HSE06 on the channel in our DFT code, 2 runs (3 to 12 atoms): 17 to 235 s each on 16 vCPUs (AMD EPYC, Intel Xeon).", "melt, quench and vibrations of the glass with PET-MAD, 6 runs (110 atoms): 834 to 1,153 s each on 4 vCPUs (Intel Xeon).", "r²SCAN relaxation of the glass in our DFT code, 6 runs (110 atoms): 163 to 472 s each on 16 vCPUs (AMD EPYC, Intel Xeon).", "levels of the glass in our DFT code, once with HSE06 and twice with dielectric-dependent PBE0, 6 runs (110 atoms): 335 to 518 s each on 16 vCPUs (AMD EPYC).", "melt and quench of the film with PET-MAD, 16 runs (162 atoms): 1,438 to 3,337 s each on 4 vCPUs (AMD EPYC, Intel Xeon).", "relaxation of the sheet on the film with PET-MAD and D3, 16 runs (198 atoms): 345 to 1,039 s each on 4 vCPUs (AMD EPYC, Intel Xeon).", "r²SCAN+rVV10 relaxation of the stack in our DFT code, 16 runs (198 atoms): 108 to 291 s each on 16 vCPUs (AMD EPYC, Intel Xeon)."]}